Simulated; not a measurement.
{"formula": "MnOSe", "space_group": "Pnma", "property": "altermagnetism and spin splitting", "method": {"name": "r²SCAN+rVV10", "program": "dft", "known_error": "Its classing of a given order agreed with a second analysis for all 137 antiferromagnets in our tests, so it is as sure as the calculated order and structure."}, "notes": ["In the calculated order, spins are opposed in all of the Mn–Mn pairs at 2.85 Å and in none at 3.17 Å. The real crystal's pattern can be another.", "The remaining notes are on the crystal's structure and ground state.", "Without a U, the gap in r²SCAN+rVV10 of a compound with moments on an open d shell can be several times too narrow.", "r²SCAN+rVV10 can choose the wrong magnetic order, or give one to a crystal that really has none."], "caution": "The crystal's structure or ground state is in some doubt; see the notes after the results.", "structure": {"cell": {"a": 5.494, "b": 3.168, "c": 10.77}, "sites": [["Mn", "4c", 0.2161, 0.25, 0.0003], ["O", "4c", 0.4161, 0.25, 0.5848], ["Se", "4c", 0.0784, 0.25, 0.3641]], "relaxed_in": "r²SCAN+rVV10", "starting_structure": "a calculated one from the Alexandria database"}, "values": {"is_altermagnet": false, "largest_spin_moment_within_a_sphere_μB": 2.7, "best_other_order_less_best_altermagnet_meV_per_magnetic_atom": -30}, "ground_state": {"method": "r²SCAN+rVV10", "program": "dft", "energy_above_hull_meV_per_atom": 141, "magnetic_order": "antiferromagnetic"}, "notes_on_the_results": {"notes": ["It isn't an altermagnet, since a translation takes one spin's atoms to the other's, which makes the two spins' bands the same at every k-point. Of the orders that were searched, the best altermagnet lies 30 meV per Mn higher. That compares the best order of each sort on the structure and k-points of the search's rougher runs, and so leaves out what each gains by relaxing.", "The remaining notes are on the crystal's structure and ground state.", "In its magnetic order, a distortion strains the crystal by up to 0.3%, which is averaged out in the structure that is given."]}}